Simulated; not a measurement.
{"formula": "SrPd2SnBi", "space_group": "P4/nmm", "property": "Bader charges", "method": {"name": "r²SCAN, with Bader's analysis of the density", "program": "our DFT code", "known_error": "In our tests on over 100 crystals, our DFT code's and VASP's mean charges of an element differed by 0.01 e in the median, and by about 0.3 e at most, in perchlorates, where our DFT code's match a calculation with all the electrons."}, "notes": ["Sites are numbered by element in the order of the structure's list, and are given only where an element's atoms differ by 0.05 e or more.", "A Bader charge is not an oxidation state: in a salt it's usually smaller, and in an alloy it also counts how the atoms share the space.", "Our own script averages the atoms' charges, and gives any maximum of the density on a bond between two like atoms of a non-metal or metalloid to those atoms.", "Electrons between the atoms, as in an electride, count as an atom's unless the density has a maximum there.", "The values leave out spin–orbit coupling."], "structure": {"origin_choice": 2, "cell": {"a": 4.701, "c": 10.969}, "sites": [["Sr", "2c", 0.25, 0.25, 0.2446], ["Pd", "2a", 0.75, 0.25, 0], ["Pd", "2c", 0.25, 0.25, 0.6193], ["Sn", "2b", 0.75, 0.25, 0.5], ["Bi", "2c", 0.25, 0.25, 0.8687]], "relaxed_in": "r²SCAN", "starting_structure": "a calculated one from the Open Quantum Materials Database"}, "values": {"mean_charges_e": {"Sr": 1.43, "Pd": -0.75, "Sn": 0.19, "Bi": -0.11}, "charges_of_unlike_sites_e": {"Pd1": -0.56, "Pd2": -0.95}, "mean_basin_volumes_Å3": {"Sr": 20.1, "Pd": 23.8, "Sn": 24.6, "Bi": 28.9}}, "ground_state": {"method": "r²SCAN", "program": "our DFT code", "energy_above_hull_meV_per_atom": 38, "magnetic_order": "none"}, "run_times": {"this_property": ["Our DFT code, r²SCAN single point with Bader charges (10 atoms, 384 k-points): 30 s on 4 vCPUs (AMD EPYC)."]}}